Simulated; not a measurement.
{"formula": "Pd2AuSn4", "space_group": "C2/m", "property": "plasma frequency and Fermi velocity", "method": {"name": "r²SCAN", "program": "The DFT code and BoltzTraP2 26.3.1", "known_error": "In our tests on 28 metals, its plasma frequencies missed the measured ones by 13% in the median and were mostly too high, most of all in the magnets Fe and FeSn, at 1.7 and 2.6 times the measured."}, "notes": ["BoltzTraP2 interpolated the bands from 1014 irreducible k-points. The sums over the Fermi surface are at 300 K, without spin–orbit coupling. The plasma frequency is Drude's, unscreened. All electrons are taken to have one mean free path λ, which isn't calculated. Correlations that make electrons heavier are left out."], "structure": {"cell": {"a": 13.089, "b": 4.023, "c": 6.699, "beta": 118.55}, "sites": [["Pd", "4i", 0.2518, 0, 0.2919], ["Au", "2a", 0, 0, 0], ["Sn", "4i", 0.1043, 0, 0.4749], ["Sn", "4i", 0.3593, 0, 0.0339]], "relaxed_in": "r²SCAN", "starting_structure": "a calculated one from the Alexandria database"}, "values": {"plasma_frequency_eV": 5.94, "rms_fermi_velocity_1e5_m_per_s": 9.3, "resistivity_times_mean_free_path_1e-16_ohm_m2": 13.5, "lowest_plasma_frequency_eV": 4.61, "highest_plasma_frequency_eV": 7.01, "resistivity_times_mean_free_path_along_best_axis_1e-16_ohm_m2": 10.2, "resistivity_times_mean_free_path_along_worst_axis_1e-16_ohm_m2": 21.3}, "ground_state": {"method": "r²SCAN", "program": "dft", "energy_above_hull_meV_per_atom": 49, "magnetic_order": "none"}, "notes_on_the_results": {"notes": ["The plasma frequency is 7.01 eV along b, 5.95 at 17° from c and 4.61 at 17° from the normal to the bc plane, with a root mean square of 5.94. On their own k-mesh, these sums have 0.35 states per eV and atom at the Fermi level.", "The resistivity times λ is 10.2 × 10⁻¹⁶ Ω m² along b, 12.9 at 12° from c and 21.3 at 12° from the normal to the bc plane, with a harmonic mean of 13.5.", "The remaining notes are on the crystal's structure and ground state.", "The crystal lies 49 meV per atom above another structure of this formula, one built by analogy with a form of Ni₂AuSn₄, in space group R-3m."]}, "run_times": {"this_property": ["r²SCAN single point with band energies, 5 runs (7 atoms, 288 k-points): from 13 s (bands at 137 k-points) to 39 s (bands at 320 k-points) on 16 vCPUs (Intel Xeon), summing to 2.0 min.", "BoltzTraP2, band interpolation and Boltzmann transport, 3 runs (7 atoms, 5 bands): from 8 s (137 irreducible k-points) to 11 s (1,014 irreducible k-points) on 4 vCPUs (Intel Xeon), summing to 28 s.", "Together these used 34 vCPU-minutes."]}}